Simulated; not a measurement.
{"formula": "Y4GeBi2Se", "space_group": "P2/m", "property": "electric field gradients and quadrupole couplings", "method": {"name": "r²SCAN+rVV10", "program": "dft", "known_error": "In our tests on 74 crystals, 83 quadrupole couplings of various elements lay typically 10% from the measured ones, and within 25% four times in five, though small ones can be far off."}, "notes": ["The gradients are for atoms at rest. Vzz is the tensor's principal value of largest size. A coupling is the size of eQVzz/h, for the isotope's tabulated quadrupole moment Q (Stone, IAEA, INDC(NDS)-0833, 2021, and for Bi arXiv:2503.19488). A site's number counts its element's sites in the structure's order. The gradients are calculated with harder PAW data than usual, which can change the gradients at elements other than Bi by about a tenth.", "Spin–orbit coupling is left out, which can move the gradients at and beside Bi. In our tests it moved some heavy elements' by next to nothing, and Bi's in Bi₂Se₃ by over half."], "caution": "Some of these results are doubtful; see the notes after them.", "structure": {"cell": {"a": 7.381, "b": 4.275, "c": 7.46, "beta": 109.18}, "sites": [["Y", "2m", 0.2463, 0, 0.7671], ["Y", "2n", 0.2372, 0.5, 0.2286], ["Ge", "1a", 0, 0, 0], ["Bi", "1f", 0, 0.5, 0.5], ["Bi", "1g", 0.5, 0, 0.5], ["Se", "1e", 0.5, 0.5, 0]], "relaxed_in": "r²SCAN+rVV10", "starting_structure": "a calculated one from the Alexandria database"}, "values": {"sites": {"Y1": {"Vzz_1e21_V_per_m2": -4.57, "asymmetry": 0.09}, "Y2": {"Vzz_1e21_V_per_m2": 3.72, "asymmetry": 0.03}, "Ge": {"Vzz_1e21_V_per_m2": -0.99, "asymmetry": 0.3, "isotope": "73Ge", "quadrupole_coupling_size_MHz": 4.7, "highest_NQR_line_MHz": 0.778}, "Bi1": {"Vzz_1e21_V_per_m2": 3.69, "asymmetry": 0.57, "Vzz_axis": "at 45° to its shortest bond (to Y)", "isotope": "209Bi", "quadrupole_coupling_size_MHz": 37.7, "highest_NQR_line_MHz": 6.11}, "Bi2": {"Vzz_1e21_V_per_m2": 4.66, "asymmetry": 0.6, "Vzz_axis": "at 70° to its shortest bond (to Y)", "isotope": "209Bi", "quadrupole_coupling_size_MHz": 47.5, "highest_NQR_line_MHz": 7.68}, "Se": {"Vzz_1e21_V_per_m2": 2.76, "asymmetry": 0.96}}}, "ground_state": {"method": "r²SCAN+rVV10", "program": "dft", "energy_above_hull_meV_per_atom": 43, "magnetic_order": "none"}, "notes_on_the_results": {"notes": ["At Bi2, a coarser mesh of k-points changes the gradient by 6%.", "By Löwdin's projections, Bi1's p orbital along the axis of Vzz holds 1.32 electrons, and the two across it 1.31 each on average; Bi2's p orbital along the axis of Vzz holds 1.32 electrons, and the two across it 1.31 each on average. These counts move charge from anions to cations, so they compare only between sites with like neighbours, and to about 0.03 electron. In our tests an imbalance of under 0.2 electron followed the gradient poorly.", "At Y1, Y2, Ge and Se, a coarser mesh of k-points may change the gradient by up to a quarter, or by 0.04 × 10²¹ V/m² where it is small.", "Where the asymmetry is near 1, Vzz's sign and axis say little."]}, "run_times": {"this_property": ["r²SCAN+rVV10 single point with electric field gradients, 2 runs (8 atoms, 800 eV cutoff): 51 s (864 k-points) and 2.0 min (1,760 k-points) on 16 vCPUs (AMD EPYC).", "r²SCAN+rVV10 single point (8 atoms, 384 k-points): 18 s on 16 vCPUs (AMD EPYC).", "Together these used 50 vCPU-minutes."]}}